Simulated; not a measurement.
{"formula": "Na2Au2ThTe4", "space_group": "C2/m", "property": "band gap", "method": {"name": "HSE06, without phonons or spin–orbit coupling, but for the values that name the coupling", "program": "dft", "known_error": "In our tests on 27 semiconductors to which it gave under 1 eV, HSE06 missed the measured gap by 0.2 eV on average."}, "notes": ["The change that spin–orbit coupling makes to the gap is from HSE06 made self-consistent with it.", "In our tests on 16 gaps under 4 eV, HSE06 with the coupling was 0.2 eV narrower than measured on average, and it can be 1 eV narrower in an ionic crystal."], "structure": {"cell": {"a": 15.516, "b": 4.397, "c": 8.19, "beta": 112.93}, "sites": [["Na", "4i", 0.1296, 0, 0.5805], ["Au", "4i", 0.3174, 0, 0.9759], ["Th", "2a", 0, 0, 0], ["Te", "4i", 0.2143, 0, 0.245], ["Te", "4i", 0.4863, 0, 0.2627]], "relaxed_in": "r²SCAN+rVV10", "starting_structure": "a calculated one from the Alexandria database"}, "values": {"band_gap_eV": 0.53, "gap_type": "direct", "valence_top_at": "Γ", "conduction_bottom_at": "Γ", "least_direct_gap_eV": 0.53, "band_gap_with_spin_orbit_eV": 0.47, "least_direct_gap_with_spin_orbit_eV": 0.47}, "ground_state": {"method": "r²SCAN+rVV10", "program": "dft", "energy_above_hull_meV_per_atom": 58, "band_gap_eV": 0.32, "band_gap_with_spin_orbit_eV": 0.28, "magnetic_order": "none"}, "notes_on_the_results": {"notes": ["The coupling changes the ground state's gap by at most a third, and on average narrows its direct gaps by under a third of the least one, so the bands are taken not to be inverted by it."]}, "run_times": {"this_property": ["HSE06 single point with band energies, 3 runs (9 atoms, bands at 2 k-points): from 20 s (36 k-points) to 42 s (72 k-points) on 16 vCPUs (Intel Xeon), summing to 86 s.", "HSE06+SOC single point (9 atoms, 36 k-points): 4.3 min on 16 vCPUs (Intel Xeon).", "HSE06+SOC single point with band energies (9 atoms, 36 k-points, bands at 5 k-points): 3.0 min on 32 vCPUs (Intel Xeon).", "Together these used 3.1 vCPU-hours."]}}